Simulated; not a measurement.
{"series": "Ions by the loss of Cl from HfClBrₙ, in the gas", "what_changes": "the number of Br ligands, n", "about": "These values are gathered from the members' own records, and the series may have further members that aren't given here. A pair of members is compared in the methods that have both. The methods disagree on it if two put it in opposite orders, each by more than any stated margin, and it's otherwise too close to tell if one is within that margin. Signs are counted likewise. A percentage is null where the mean size is within the margin. Agreement between methods doesn't show that they're right.", "quantities": [{"quantity": "the threshold at 0 K of dissociative attachment, with the electron on what is lost, in eV", "methods_and_checks": ["A threshold is the least energy that an electron has to bring for the parts at rest, with no barrier or resonance calculated, and a negative one means that the step gives out energy. Single points in PySCF, in a triple-zeta basis with diffuse functions (quadruple zeta for CCSD(T)), on ωB97X-D3(BJ) structures, with a shared spin–orbit shift and, unless the value is vertical, zero-point energy. A member may never have been made. Each ion has the lowest form that any start reached. Other isomers weren't searched for, and may lie lower. Thresholds of attachment aren't checked against measurements."], "members": [{"member": "e⁻ + HfCl → Hf + Cl⁻", "note": "In the reference determinant of B2GP-PLYP-D3(BJ), HfCl is a mixture of spins (⟨S²⟩ is 0.90, against 0.75 for a pure doublet), which makes B2GP-PLYP-D3(BJ) less sure. One determinant may give only part of the spin–orbit lowering of the free Hf, so thresholds that produce it may be too high.", "ωB97M-V": 1.49, "PBE0-D3(BJ)": 1.52, "r²SCAN-D4": 1.54, "B2GP-PLYP-D3(BJ)": 1.57, "CCSD(T)": 1.59}, {"member": "e⁻ + HfClBr → HfBr + Cl⁻", "note": "In ωB97M-V, HfClBr is a mixture of spins (⟨S²⟩ is 0.17, against 0.00 for a pure singlet), and no energy is corrected for that. In the reference determinant of B2GP-PLYP-D3(BJ), HfBr is a mixture of spins (⟨S²⟩ is 0.94, against 0.75 for a pure doublet), which makes B2GP-PLYP-D3(BJ) less sure.", "ωB97M-V": 1.71, "PBE0-D3(BJ)": 1.77, "r²SCAN-D4": 1.86, "B2GP-PLYP-D3(BJ)": 1.77, "CCSD(T)": 1.67}, {"member": "e⁻ + HfClBr2 → HfBr2 + Cl⁻", "note": "In ωB97M-V, HfBr2 is a mixture of spins (⟨S²⟩ is 0.19, against 0.00 for a pure singlet), and no energy is corrected for that.", "ωB97M-V": 1.46, "PBE0-D3(BJ)": 1.71, "r²SCAN-D4": 1.83, "B2GP-PLYP-D3(BJ)": 1.69, "CCSD(T)": 1.58}, {"member": "e⁻ + HfClBr3 → HfBr3 + Cl⁻", "ωB97M-V": 1.62, "PBE0-D3(BJ)": 1.66, "r²SCAN-D4": 1.66, "B2GP-PLYP-D3(BJ)": 1.75, "CCSD(T)": 1.67}], "agreement": {"margin": 0.05, "all methods": {"on_each_member's_sign": {"agree": 4, "disagree": 0}, "on_each_pair's_order": {"agree": 2, "disagree": 1, "too_close_to_tell": 3}}, "PBE0-D3(BJ) against ωB97M-V": {"on_each_member's_sign": {"agree": 4, "disagree": 0}, "on_each_pair's_order": {"agree": 4, "disagree": 0, "too_close_to_tell": 2}, "mean_difference": 0.095, "mean_absolute_difference_as_percent_of_the_mean_size": 6.1, "mean_absolute_difference_in_changes_between_members_as_percent_of_their_mean_size": 77.3}, "r²SCAN-D4 against ωB97M-V": {"on_each_member's_sign": {"agree": 4, "disagree": 0}, "on_each_pair's_order": {"agree": 3, "disagree": 1, "too_close_to_tell": 2}, "mean_difference": 0.153, "mean_absolute_difference_as_percent_of_the_mean_size": 9.7, "mean_absolute_difference_in_changes_between_members_as_percent_of_their_mean_size": 123.9}, "B2GP-PLYP-D3(BJ) against ωB97M-V": {"on_each_member's_sign": {"agree": 4, "disagree": 0}, "on_each_pair's_order": {"agree": 4, "disagree": 0, "too_close_to_tell": 2}, "mean_difference": 0.125, "mean_absolute_difference_as_percent_of_the_mean_size": 8.0, "mean_absolute_difference_in_changes_between_members_as_percent_of_their_mean_size": 63.6}, "CCSD(T) against ωB97M-V": {"on_each_member's_sign": {"agree": 4, "disagree": 0}, "on_each_pair's_order": {"agree": 4, "disagree": 0, "too_close_to_tell": 2}, "mean_difference": 0.0575, "mean_absolute_difference_as_percent_of_the_mean_size": 4.9, "mean_absolute_difference_in_changes_between_members_as_percent_of_their_mean_size": 60.2}}}, {"quantity": "the threshold at 0 K of dissociative ionisation, in eV", "methods_and_checks": ["A threshold is the least energy that an electron has to bring for the parts at rest, with no barrier or resonance calculated, and a negative one means that the step gives out energy. Single points in PySCF, in a triple-zeta basis with diffuse functions (quadruple zeta for CCSD(T)), on ωB97X-D3(BJ) structures, with a shared spin–orbit shift and, unless the value is vertical, zero-point energy. A member may never have been made. Each ion has the lowest form that any start reached. Other isomers weren't searched for, and may lie lower. The check that follows covers only the members that are marked as within it. On 16 measured thresholds of dissociative ionisation (of halomethanes, three hydrides and three carbonyls), ωB97M-V is off by a mean of 0.25 eV (2.1%), which passes the limit of 3% that was set beforehand, as do its trends."], "members": [{"member": "e⁻ + HfCl → Hf⁺ + Cl + 2 e⁻", "note": "The spin–orbit shift, which is only rough for a transition metal's ions, is 0.19 eV for this value. In the reference determinant of B2GP-PLYP-D3(BJ), HfCl is a mixture of spins (⟨S²⟩ is 0.90, against 0.75 for a pure doublet), which makes B2GP-PLYP-D3(BJ) less sure. Its own record has more doubts.", "ωB97M-V": 11.53, "PBE0-D3(BJ)": 11.62, "r²SCAN-D4": 11.66, "B2GP-PLYP-D3(BJ)": 11.58, "CCSD(T)": 11.55}, {"member": "e⁻ + HfClBr → HfBr⁺ + Cl + 2 e⁻", "note": "In ωB97M-V, HfClBr is a mixture of spins (⟨S²⟩ is 0.17, against 0.00 for a pure singlet), and no energy is corrected for that. In ωB97M-V, HfBr⁺ is a mixture of spins (⟨S²⟩ is 0.40, against 0.00 for a pure singlet), and no energy is corrected for that.", "ωB97M-V": 12.23, "PBE0-D3(BJ)": 12.13, "r²SCAN-D4": 12.19, "B2GP-PLYP-D3(BJ)": 12.17, "CCSD(T)": 12.2}, {"member": "e⁻ + HfClBr2 → HfBr2⁺ + Cl + 2 e⁻", "ωB97M-V": 12.62, "PBE0-D3(BJ)": 12.52, "r²SCAN-D4": 12.64, "B2GP-PLYP-D3(BJ)": 12.53, "CCSD(T)": 12.61}, {"member": "e⁻ + HfClBr3 → HfBr3⁺ + Cl + 2 e⁻", "ωB97M-V": 12.82, "PBE0-D3(BJ)": 12.72, "r²SCAN-D4": 12.81, "B2GP-PLYP-D3(BJ)": 12.77, "CCSD(T)": 12.79}], "agreement": {"margin": 0.05, "all methods": {"on_each_member's_sign": {"agree": 4, "disagree": 0}, "on_each_pair's_order": {"agree": 6, "disagree": 0}}, "PBE0-D3(BJ) against ωB97M-V": {"on_each_member's_sign": {"agree": 4, "disagree": 0}, "on_each_pair's_order": {"agree": 6, "disagree": 0}, "mean_difference": -0.0525, "mean_absolute_difference_as_percent_of_the_mean_size": 0.8, "mean_absolute_difference_in_changes_between_members_as_percent_of_their_mean_size": 13.4}, "r²SCAN-D4 against ωB97M-V": {"on_each_member's_sign": {"agree": 4, "disagree": 0}, "on_each_pair's_order": {"agree": 6, "disagree": 0}, "mean_difference": 0.025, "mean_absolute_difference_as_percent_of_the_mean_size": 0.4, "mean_absolute_difference_in_changes_between_members_as_percent_of_their_mean_size": 12.7}, "B2GP-PLYP-D3(BJ) against ωB97M-V": {"on_each_member's_sign": {"agree": 4, "disagree": 0}, "on_each_pair's_order": {"agree": 6, "disagree": 0}, "mean_difference": -0.0375, "mean_absolute_difference_as_percent_of_the_mean_size": 0.5, "mean_absolute_difference_in_changes_between_members_as_percent_of_their_mean_size": 10.1}, "CCSD(T) against ωB97M-V": {"on_each_member's_sign": {"agree": 4, "disagree": 0}, "on_each_pair's_order": {"agree": 6, "disagree": 0}, "mean_difference": -0.0125, "mean_absolute_difference_as_percent_of_the_mean_size": 0.2, "mean_absolute_difference_in_changes_between_members_as_percent_of_their_mean_size": 4.0}}}, {"quantity": "the threshold at 0 K of dissociative attachment, with the electron on what remains, in eV", "methods_and_checks": ["A threshold is the least energy that an electron has to bring for the parts at rest, with no barrier or resonance calculated, and a negative one means that the step gives out energy. Single points in PySCF, in a triple-zeta basis with diffuse functions (quadruple zeta for CCSD(T)), on ωB97X-D3(BJ) structures, with a shared spin–orbit shift and, unless the value is vertical, zero-point energy. A member may never have been made. Each ion has the lowest form that any start reached. Other isomers weren't searched for, and may lie lower. Thresholds of attachment aren't checked against measurements."], "members": [{"member": "e⁻ + HfClBr → HfBr⁻ + Cl", "note": "In ωB97M-V, HfClBr is a mixture of spins (⟨S²⟩ is 0.17, against 0.00 for a pure singlet), and no energy is corrected for that.", "ωB97M-V": 4.75, "PBE0-D3(BJ)": 4.58, "r²SCAN-D4": 4.65, "B2GP-PLYP-D3(BJ)": 4.71, "CCSD(T)": 4.61}, {"member": "e⁻ + HfClBr2 → HfBr2⁻ + Cl", "ωB97M-V": 3.7, "PBE0-D3(BJ)": 3.88, "r²SCAN-D4": 4.1, "B2GP-PLYP-D3(BJ)": 3.77, "CCSD(T)": 3.66}, {"member": "e⁻ + HfClBr3 → HfBr3⁻ + Cl", "ωB97M-V": 3.82, "PBE0-D3(BJ)": 3.94, "r²SCAN-D4": 4.03, "B2GP-PLYP-D3(BJ)": 3.9, "CCSD(T)": 3.69}], "agreement": {"margin": 0.05, "all methods": {"on_each_member's_sign": {"agree": 3, "disagree": 0}, "on_each_pair's_order": {"agree": 2, "disagree": 1}}, "PBE0-D3(BJ) against ωB97M-V": {"on_each_member's_sign": {"agree": 3, "disagree": 0}, "on_each_pair's_order": {"agree": 3, "disagree": 0}, "mean_difference": 0.0433, "mean_absolute_difference_as_percent_of_the_mean_size": 3.8, "mean_absolute_difference_in_changes_between_members_as_percent_of_their_mean_size": 33.3}, "r²SCAN-D4 against ωB97M-V": {"on_each_member's_sign": {"agree": 3, "disagree": 0}, "on_each_pair's_order": {"agree": 2, "disagree": 1}, "mean_difference": 0.17, "mean_absolute_difference_as_percent_of_the_mean_size": 5.8, "mean_absolute_difference_in_changes_between_members_as_percent_of_their_mean_size": 47.6}, "B2GP-PLYP-D3(BJ) against ωB97M-V": {"on_each_member's_sign": {"agree": 3, "disagree": 0}, "on_each_pair's_order": {"agree": 3, "disagree": 0}, "mean_difference": 0.0367, "mean_absolute_difference_as_percent_of_the_mean_size": 1.5, "mean_absolute_difference_in_changes_between_members_as_percent_of_their_mean_size": 11.4}, "CCSD(T) against ωB97M-V": {"on_each_member's_sign": {"agree": 3, "disagree": 0}, "on_each_pair's_order": {"agree": 2, "disagree": 0, "too_close_to_tell": 1}, "mean_difference": -0.103, "mean_absolute_difference_as_percent_of_the_mean_size": 2.5, "mean_absolute_difference_in_changes_between_members_as_percent_of_their_mean_size": 9.5}}}]}